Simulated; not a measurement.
{"formula": "CaMoO4", "space_group": "I4_1/a", "property": "the elastic constants, and the bulk, shear and Young's moduli", "method": {"name": "small strains, starting from the crystal as relaxed in PBE+D3", "program": "our DFT code", "run_in": "PBE+D3", "as_run": ["Our DFT code strained the relaxed crystal, in PBE+D3."], "in_general": "The cell is strained slightly along each independent direction, its atoms are relaxed, and the elastic constants are read from the stresses, in the ground state's own method and magnetic order. The moduli are Hill's means for a dense polycrystal at 0 K. They say how a perfect crystal gives at first, and nothing of when it yields or breaks. Our DFT code, VASP or ABINIT gives the forces and stresses, and our own scripts fit the constants to them. Outside our DFT code they also relax the atoms, and they correct VASP's stress for its cutoff."}, "notes": ["Our DFT code strained the relaxed crystal, in PBE+D3."], "values": {"bulk_modulus_in_GPa": 79, "shear_modulus_in_GPa": 38, "Young's_modulus_in_GPa": 98}, "structure": {"origin_choice": 2, "cell": {"a": 5.235, "c": 11.433}, "sites": [["Ca", "4a", 0, 0.25, 0.125], ["Mo", "4b", 0, 0.25, 0.625], ["O", "16f", 0.1495, 0.0059, 0.7097]], "relaxed_in": "PBE+D3", "starting_structure": "a measured one from the Crystallography Open Database"}, "notes_on_the_results": {"notes": ["Elastic constants in GPa (atoms relaxed under strains of about 1%, x along a and y in the plane of a and b): C₁₁ = 141, C₁₂ = 59.7, C₁₃ = 48.1, C₃₃ = 121, C₄₄ = 34.1, C₆₆ = 42.4, C₁₆ = −12.7.", "A polycrystal, by Hill's mean: bulk modulus 79.0 GPa, shear modulus 37.7 GPa, Young's modulus 97.6 GPa, Poisson's ratio 0.29."]}, "run_times": {"this_calculation": ["Our DFT code, PBE+D3 relaxation in a fixed cell for the elastic constants, 3 runs (12 atoms, 128 k-points): from 13 s (6 steps) to 20 s (5 steps) on 16 vCPUs (Intel Xeon), summing to 46 s.", "Our DFT code, PBE+D3 relaxation in a fixed cell for the elastic constants, 2 runs (12 atoms, 128 k-points): 9 s (1 step) and 19 s (5 steps) on 4 vCPUs (Intel Xeon).", "Together these used 14 vCPU-minutes."]}}